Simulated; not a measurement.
{"formula": "Zr2Se3", "space_group": "P2_1/m", "property": "band gap", "method": {"name": "HSE06, without phonons or spin–orbit coupling, but for the values that name the coupling", "program": "dft", "known_error": "In our tests on 27 semiconductors to which it gave under 1 eV, HSE06 missed the measured gap by 0.2 eV on average."}, "notes": ["HSE06's band edges were sought on its k-mesh, at points where the ground state's bands lie at or near their edges, and where its own levels pointed to a narrower gap. So a place that symmetry doesn't fix is usually taken from those bands, and is only rough.", "The change that spin–orbit coupling makes to the gap is from HSE06 made self-consistent with it.", "Coordinates of k are in the reciprocal axes of the conventional cell.", "The remaining notes are on the crystal's structure and ground state.", "The crystal lies 25 meV per atom above another structure of this formula, one built by analogy with a form of Hf₂Se₃, in space group Cc."], "caution": "The crystal's structure or ground state is in some doubt; see the notes after the results.", "structure": {"cell": {"a": 6.76, "b": 3.809, "c": 9.608, "beta": 103.56}, "sites": [["Zr", "2e", 0.1394, 0.25, 0.1555], ["Zr", "2e", 0.2768, 0.25, 0.4995], ["Se", "2e", 0.5262, 0.25, 0.3196], ["Se", "2e", 0.7513, 0.25, 0.0054], ["Se", "2e", 0.9714, 0.25, 0.6627]], "relaxed_in": "r²SCAN", "starting_structure": "a calculated one from the Alexandria database"}, "values": {"band_gap_eV": 0.09, "gap_type": "indirect", "valence_top_at": "near k = (0, 0.25, 0)", "conduction_bottom_at": "near k = (0.5, 0.42, 0)", "least_direct_gap_eV": 0.4, "least_direct_gap_at": "near k = (0, 0.12, 0.49)", "band_gap_with_spin_orbit_eV": 0.09, "least_direct_gap_with_spin_orbit_eV": 0.41}, "ground_state": {"method": "r²SCAN", "program": "dft", "energy_above_hull_meV_per_atom": 25, "band_gap_eV": 0.0, "magnetic_order": "none"}, "notes_on_the_results": {"notes": ["The remaining notes are on the crystal's structure and ground state.", "The ground state's bands, in r²SCAN, touch or overlap only slightly, and that functional can close a real gap."]}, "run_times": {"this_property": ["HSE06 single point with band energies, 12 runs (10 atoms): from 18 s (50 k-points, bands at 13 k-points) to 1.8 min (72 k-points, bands at 16 k-points) on 16 vCPUs, summing to 11 min.", "r²SCAN+SOC single point with band energies (10 atoms, 120 k-points, with a search for the band edges over many further k-points): 13 s on 16 vCPUs (AMD EPYC).", "HSE06+SOC single point with band energies, 3 runs (10 atoms, 50 k-points): from 3.2 min (bands at 16 k-points) to 4.3 min (bands at 4 k-points) on 32 vCPUs (Intel Xeon), summing to 11 min.", "Together these used 8.9 vCPU-hours."]}}